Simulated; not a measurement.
{"film": "amorphous In–Ga–Zn oxide (In:Ga:Zn = 1:2:1)", "defect": "one H in an oxygen vacancy", "method": "Plane-wave PAW DFT in VASP 6.6.1, with the potentials In_d, Ga_d_GW, Zn, O and H, at 450 eV, in a periodic amorphous cell of about 72 metal atoms, made self-consistent at the one k-point (¼, ¼, ¼). Each run begins with a rough one in PBEsol, which in a charged cell gives a BRMIX warning, as it starts from neutral atoms. Every run is a single point at a structure that r²SCAN relaxed in our DFT code, in a cell that a learned potential had quenched. A defect's structure is a minimum from a search about one site. It needn't be the lowest there, nor its charge the stable one. The cell has one defect for about 100 O, and a uniform background cancels any charge. Its O are matched to the perfect film's by the least movement, which also names any vacant site, and a distance from the defect is from the nearest of that site and its H. r²SCAN and LAK are meta-GGAs, and HSE06 is a screened hybrid. A shift is a core electron's binding energy, as XPS sees it, less its element's mean in the perfect cell. An initial-state shift has no hole, and is that of the depth of r²SCAN's 1s level, for the metals too. A shift with the hole comes from the cost in total energy of taking an electron from one atom's O 1s, In 3d, Ga 2p or Zn 2p shell and out of the cell, while the valence electrons relax, without spin, and the atoms and the other core electrons are held. That cost less the 1s level's depth is set against its mean over eight O, or two atoms of that metal, drawn at random from the perfect cell, and the difference is added to the initial-state shift. A defect's cell is aligned with the perfect one on the levels of the half of the atoms that lie furthest from the defect. The atoms described are any hydroxyl's O, the nearest metal to any H on metal and, where electrons are trapped, the nearby metal or pair of metals whose spheres gain most s electrons in r²SCAN. Beside an H, those must also match the metals that hold the electrons in our DFT code. If that leaves no O or no metal, the most changed one is added, which is that within 4 Å whose 1s level the defect moves most, up or down. In, Ga and Zn count as bonded to O within 2.65, 2.35 and 2.5 Å, and to H within 2.45, 2.2 and 2.25, and H to O within 1.3.", "film's_making": "The film is modelled by 8 cubic, periodic and stoichiometric cells of 171 atoms, with no surface and no hydrogen of their own. A learned potential cooled each from a melt, at 10 K/ps from 1,900 to 700 K, at no pressure. r²SCAN relaxed the cells to zero pressure, though a cube keeps a shear stress of about 1 GPa, and aged them: it put a vacancy (neutral, and +2) or a proton at each O, or a hydride beside each metal atom, relaxed, undid that and relaxed again, and kept any form that was over 0.04 eV lower with no O–O or metal–metal bond. A wider search can still find lower ones. A sputtered or ALD film isn't made so, and its structure may differ.", "known_errors": "An initial-state shift can have the wrong sign beside a defect: in our first 450 or so defects, r²SCAN's hole added 0.4 to 1.0 eV at a hydroxyl, and took 0.3 to 1.0 eV from a metal with trapped electrons, 0.2 ± 0.1 from a hydride's metal and 0.1 ± 0.2 from an O beside a vacancy. Beside a charged defect that was alone, with no free carriers, the shifts would be roughly 0.2 eV higher for each positive charge and lower for each negative one, which can be 100% of them, and that isn't added. The few drawn atoms leave the zero of the shifts with a hole unsure by about 0.04 eV, or 8% of a shift of 0.5 eV. In five defects' cells, a cutoff of 600 eV or four k-points moved r²SCAN's shifts by at most 0.01 eV, or 2% of their mean size. Between gases, such shifts were within about 5% of those of PySCF with all electrons, though each metal had only two or three gases. No larger cell was tried, and no second code has repeated a film.", "lab_check": "Against hydroxyls' measured O 1s shifts in eight crystalline hydroxides and oxyhydroxides, r²SCAN's were 14% (0.16 eV) off on average, mostly too small, which passes our bar of 25%. LAK's and HSE06's were 12% off. In amorphous InGaZnO₄, ZnGa₂O₄ and ZnAl₂O₄, seven separations of O 1s from a metal's line, less the same in that metal's own oxide, were 92% (0.23 eV) off in r²SCAN, which misses that bar, though the sources themselves scatter by 0.1 to 0.3 eV. The shifts of metal–metal bonds in GaSe and InSe had the right sign and were 33% too small, but are too few for a test. No shift at a vacancy or a hydride was checked.", "series": "XPS shifts: single H atoms in oxygen vacancies in amorphous In–Ga–Zn oxide (In:Ga:Zn = 1:2:1)", "cell": {"name": "cell 8, site 91", "atoms_with_no_defect": "In18 Ga36 Zn18 O99", "side_Å": 12.93, "film's_density_g/cm³": 5.66}, "charge": "−1", "hydrogen_is": "H on metal", "metals_about_the_vacant_site_in_the_perfect_film": "InZn2", "atoms_within_4_Å_of_the_defect_or_described_below,_by_their_numbers_in_this_cell,_xyz_in_Å": "the vacant site: 0.38 0.11 -0.01; H 170: 0.00 0.00 0.00; Zn 55: -1.13 -0.18 -1.13; Zn 56: -0.14 1.30 1.13; In 6: 2.50 0.05 0.92; O 74: -2.31 1.33 -0.61; O 79: 0.41 2.99 0.31; O 133: 0.23 0.36 2.89; O 111: 1.60 -1.61 -2.26; O 126: 2.18 1.61 -2.03; O 96: -2.22 -1.76 -1.55; O 93: -2.64 -0.57 1.90; Ga 51: 1.76 3.00 -0.92; O 152: -1.04 0.05 -3.20; O 102: -0.25 -2.64 2.09; O 154: -1.85 1.84 2.18; Ga 37: -3.20 1.07 1.01; O 136: 3.82 -0.31 -0.88; Ga 35: 2.98 -0.39 -2.60; Ga 53: -1.64 0.16 3.34; O 76: 2.75 -1.69 2.23; O 166: 0.19 -3.76 -0.83", "about_this_form": ["Its H is bonded as at charge +1, and metals nearby trap the two further electrons. Except in Ga-rich films with no In, such forms nearly always lie over their site's form at +1 in HSE06, even with the Fermi level at the conduction edge."], "atoms": [{"line": "O 1s of atom 126", "is": "the most changed O within 4 Å", "neighbours_(and_how_many_O_each_metal_has)": "Ga at 1.82 Å (4 O), Ga at 1.89 Å (4 O), Ga at 2.23 Å (5 O)", "from_the_defect_Å": 3.09, "in_the_perfect_film": "Ga at 1.81 Å (4 O), Ga at 1.86 Å (4 O)", "moved_from_there_Å": 0.11, "initial-state_shift_in_r²SCAN_eV": 0.51, "of_which_the_change_from_the_perfect_film_eV": 0.29, "shift_with_the_hole_eV": {"r²SCAN": 0.49, "LAK": 0.51, "HSE06": 0.51}}, {"line": "Zn 2p of atom 55", "is": "the nearest metal to an H on metal", "neighbours": "O at 1.97, 1.99 and 2.08 Å; H at 1.60 Å; nearest metal Zn at 2.88 Å", "from_the_defect_Å": 1.6, "in_the_perfect_film": "O at 1.87, 1.98, 1.98 and 2.12 Å; nearest metal Ga at 2.91 Å", "moved_from_there_Å": 0.03, "initial-state_shift_in_r²SCAN_eV": 0.64, "of_which_the_change_from_the_perfect_film_eV": 0.73, "shift_with_the_hole_eV": {"r²SCAN": 0.38, "LAK": 0.34, "HSE06": 0.37}}, {"line": "In 3d of atom 6", "is": "a metal with a share of the trapped electrons", "neighbours": "O at 2.19 and 2.26 Å; nearest metal Zn at 2.93 Å", "from_the_defect_Å": 2.32, "in_the_perfect_film": "O at 1.99, 2.10, 2.14, 2.20 and 2.30 Å; nearest metal Ga at 3.10 Å", "moved_from_there_Å": 1.52, "s_electrons_gained_in_r²SCAN": 0.39, "initial-state_shift_in_r²SCAN_eV": 0.6, "of_which_the_change_from_the_perfect_film_eV": 0.29, "shift_with_the_hole_eV": {"r²SCAN": 0.01, "LAK": 0.03, "HSE06": -0.01}}], "other_atoms_within_4_Å": {"columns": "the atom (and its neighbours), its distance from the defect in Å, its initial-state shift in r²SCAN, and the change in that from the perfect film, in eV", "rows": ["Zn 56 (3 O and 1 H, was 4 O) 1.73 0.98 0.98", "O 74 (Ga2Zn) 2.74 -0.20 0.19", "O 79 (Ga2Zn) 2.91 0.90 0.17", "O 133 (In2GaZn) 2.91 0.22 0.20", "O 111 (InGa2, was In2Ga2) 3.08 0.03 -0.09", "O 96 (InGaZn2) 3.23 0.21 0.02", "O 93 (Ga3) 3.30 0.30 0.21", "Ga 51 (4 O) 3.33 0.53 0.05", "O 152 (InGa2Zn) 3.36 0.60 0.02", "O 102 (InGaZn) 3.37 -0.58 0.09", "O 154 (InGa2Zn) 3.40 0.30 0.09", "Ga 37 (5 O) 3.52 -0.07 0.31", "O 136 (In3Ga) 3.57 0.42 0.22", "Ga 35 (5 O) 3.70 0.41 0.06", "Ga 53 (5 O) 3.72 0.11 0.19", "O 76 (In3Zn) 3.72 0.40 0.11", "O 166 (Ga2Zn) 3.86 0.06 -0.06"]}, "initial-state_shifts_in_r²SCAN_of_the_cell's_98_O": {"mean_change_from_the_perfect_film_of_the_13_within_4_Å_eV": 0.11, "greatest_eV": {"here": 1.01, "at_the_same_sites_in_the_perfect_film": 0.93}, "number_over_+0.8_eV": {"here": 2, "at_the_same_sites_in_the_perfect_film": 1}}, "rough_addition_to_the_shifts_beside_the_defect_if_it_were_alone,_with_no_background_or_free_carriers,_as_a_point_charge_in_the_film's_calculated_static_permittivity_eV": -0.21, "mean_seconds_for_one_hole_on_16_vCPUs,_with_the_last_two_starting_from_r²SCAN's_orbitals": {"the start in PBEsol": 298, "r²SCAN": 427, "LAK": 544, "HSE06": 2924}, "run_times": ["r²SCAN ground state, with core levels and field gradients, in VASP, 2 runs (171 atoms): 720 to 1,468 s each on 16 vCPUs (AMD EPYC, Intel Xeon).", "single points with a core hole in r²SCAN, then LAK, then HSE06, in VASP, 3 runs (171 atoms): 3,212 to 4,860 s each on 16 vCPUs (AMD EPYC, Intel Xeon).", "LAK ground state, with core levels and field gradients, in VASP (171 atoms): 774 s on 16 vCPUs (AMD EPYC).", "HSE06 ground state, with core levels and field gradients, in VASP (171 atoms): 3,372 s on 16 vCPUs (AMD EPYC)."]}